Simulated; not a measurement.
{"formula": "Ag4CuF6", "space_group": "P4/mnc", "property": "band gap", "method": {"name": "HSE06, without phonons or spin–orbit coupling", "program": "dft", "known_error": "In our tests on 44 magnetic insulators of 3d metals, HSE06 missed the measured gap, mostly an edge of absorption, by 0.7 eV on average, and was usually too wide."}, "notes": ["The remaining notes are on the crystal's structure and ground state.", "r²SCAN can choose the wrong magnetic order, or give one to a crystal that really has none."], "caution": "The crystal's structure or ground state is in some doubt; see the notes after the results.", "structure": {"cell": {"a": 6.673, "c": 6.754}, "sites": [["Ag", "8g", 0.1481, 0.6481, 0.25], ["Cu", "2a", 0, 0, 0], ["F", "4e", 0, 0, 0.2751], ["F", "8h", 0.1119, 0.2989, 0]], "relaxed_in": "r²SCAN", "starting_structure": "a calculated one from the Alexandria database"}, "values": {"band_gap_eV": 2.43, "gap_type": "direct", "valence_top_at": "Γ", "conduction_bottom_at": "Γ", "least_direct_gap_eV": 2.43, "sizes_of_the_largest_moments_within_atomic_spheres_μB": {"Cu": 0.8}}, "ground_state": {"method": "r²SCAN", "program": "dft", "energy_above_hull_meV_per_atom": 53, "band_gap_eV": 0.66, "magnetic_order": "ferromagnetic", "kind_of_order_is_decided_in_this_method": false}, "notes_on_the_results": {"notes": ["Both edges belong to the minority spin.", "The remaining notes are on the crystal's structure and ground state.", "The magnetic order is undecided, since the lowest states are too close to rank with confidence.", "The gap depends on the order: in r²SCAN and on the same k-points, another state, with opposed spins and no net moment, has a gap that is 0.10 eV wider."]}, "run_times": {"this_property": ["HSE06 single point with band energies (22 atoms, 3×3×3 k-mesh, bands at 6 k-points, spin-polarised): 59 s on 16 vCPUs (AMD EPYC)."]}}